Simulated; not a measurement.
{"formula": "MgZn7Se8", "space_group": "F-43m", "property": "a dopant's or impurity's charge states, levels and formation energy", "of": {"defect": "Ag on Mg's site"}, "series": ["Guests on Mg's site in MgZn7Se8 (F-43m)", "Ag on Mg's site in different crystals"], "results": {"r²SCAN": {"method": {"name": "r²SCAN supercell at one k-point, searched from several starting structures in PBEsol, corrected for its size, and set against HSE06's band edges, with the energies of the states that are stable or nearly so from a larger supercell of 128 atoms", "program": "VASP 6.6.1 for the supercells and the alignment of the band edges, and our DFT code for the host's permittivities, gap in HSE06 and competing phases, with our own scripts for the search, the relaxations and the size correction", "known_error": "As it's run here, against 33 measured levels of 4d and 5d metals on a site (21 in Si or Ge), this method was 0.18 eV off on average, or 14% of the gap (35% at worst), and mostly too high, where guessing mid-gap is 26% off. Any that it didn't find in the gap (5) count as at its edge. That passed our mark. As it's run here, 23 levels of single acceptors were 0.20 eV from measured ones on average, or 48% of their mean depth, and mostly too deep. It gave no value for 1 more, which may be the harder ones. The tests of the method as it's run here weren't blind: the calculation, and our rules for which values count, were refined after results on those cases had been seen, though nothing was fitted to them. With earlier builds and no larger supercell, a blind test missed our pass mark on 15 acceptors, whose depths were 0.20 eV from measured ones on average (75% of the mean depth), and mostly too large. Localised holes have come out as much as 0.8 eV too deep, which for Zn in Ga₂O₃ was 108% of the measured depth. Formation energies were checked only for 8 interstitial 3d metals in Si, and were 0.43 eV (16%) from measured ones on average, and mostly too low.", "formation_energies": "They are VASP's, all shifted by under 0.01 eV, which is our DFT code's difference from it on single points at a charge of −1, each with its own elements. That is because VASP's PAW files here are lighter."}, "values": {"host_band_gap_in_HSE06_eV": 2.5, "stable_charges": [0, -1], "further_charges_may_be_stable": true, "transition_levels": [{"charges": "0/-1", "rests_on": "the carrier's orbital in the distorted cell without it, which avoids self-interaction", "above_valence_band_eV": 0.9, "below_conduction_band_eV": 1.6, "kind": "hole localised at the defect"}], "formation_energy_with_fermi_level_at_valence_band_top_eV": {"0": 0.71, "-1": 1.61}, "formation_energy_with_fermi_level_in_mid_gap_eV": 0.36, "growth_for_these_energies": {"favours_the_defect": "most", "chemical_potentials_from_elements_at_0_K_eV": {"Ag": -0.18, "Mg": -2.9}, "in_equilibrium_with": ["the phases into which the crystal would decompose, in its place", "solid AgSe₂ (structure by analogy)", "solid Ag₂Se from the Materials Project", "solid MgSe from the Materials Project"]}, "unpaired_electrons": {"0": 1, "-1": 0}}, "bader_charges": {"method": "Bader's partition of r²SCAN's density in our DFT code, on VASP's structures and spins, in units of e. They are usually much smaller than formal charges.", "by_the_cell's_charge": {"−1": {"guest": 0.28, "atom_that_it_replaces": 1.64, "nearest_neighbours": [{"element": "Se", "count": 4, "mean_charge": -0.81, "in_the_perfect_crystal": -1.04}]}}}, "second_code": {"method": "Our DFT code repeated the stable states in r²SCAN as single points on VASP's structures and spins, with its own PAW files and its own energies of the elements. It then searched each for a lower electronic state, with the spin free and the atoms held. The structures, the band edges, any change in a larger supercell and any hydrogen-like estimate are taken from the first calculation, so those aren't checked. For a localised carrier only the closed shell at its structure was repeated, since its energy is taken from that.", "levels_above_valence_band": {"(0/−1)": {"VASP_eV": 0.9, "dft_eV": 0.88, "difference_as_percent_of_the_gap": -0.8}}, "formation_energy_from_the_elements_in_mid_gap": {"VASP_eV": 3.09, "dft_eV": 3.09, "difference_as_percent": 0.0}, "search_by_charge": {"−1": "It found no state more than 0.05 eV lower."}}}, "HSE06": {"method": {"name": "HSE06 supercell at one k-point, with the atoms relaxed from where r²SCAN left them after a search in PBEsol, and corrected for its size, with r²SCAN's changes of energy in a larger supercell of 128 atoms", "program": "Our DFT code, after the semilocal runs in VASP 6.6.1, with our own scripts for the search, the relaxations and the size correction", "known_error": "As it's run here, against 33 measured levels of 4d and 5d metals on a site (21 in Si or Ge), this method was 0.12 eV off on average, or 10% of the gap (32% at worst), and mostly too high, where guessing mid-gap is 26% off. Any that it didn't find in the gap (6) count as at its edge. That passed our mark. As it's run here, 22 levels of single acceptors were 0.12 eV from measured ones on average, or 29% of their mean depth. It gave no value for 2 more, which may be the harder ones. The tests of the method as it's run here weren't blind: the calculation, and our rules for which values count, were refined after results on those cases had been seen, though nothing was fitted to them. It usually binds a localised hole less deeply than the study in r²SCAN does."}, "values": {"host_band_gap_eV": 2.5, "stable_charges": [1, 0, -1], "further_charges_may_be_stable": true, "transition_levels": [{"charges": "+1/0", "above_valence_band_eV": 0.07, "below_conduction_band_eV": 2.43}, {"charges": "0/-1", "above_valence_band_eV": 0.64, "below_conduction_band_eV": 1.86}], "capture_of_a_carrier": {"charge_before": 0, "captures": "electron", "zero_phonon_line_eV": 1.86, "relaxation_energy_eV": 0.18, "mean_phonon_energy_meV": 25, "huang_rhys_factor": 7.0, "classical_barrier_to_nonradiative_capture_eV": 4.02, "emission_peak_if_radiative_eV": 1.68, "emission_width_at_300_K_eV": 0.23}}}, "DD-RSH-CAM": {"method": {"name": "DD-RSH-CAM supercell at one k-point, with the atoms relaxed from where r²SCAN left them after a search in PBEsol, and corrected for its size, with r²SCAN's changes of energy in a larger supercell of 128 atoms", "program": "Our DFT code, after the semilocal runs in VASP 6.6.1, with our own scripts for the search, the relaxations and the size correction", "known_error": "As it's run here, against 31 measured levels of 4d and 5d metals on a site (21 in Si or Ge), this method was 0.17 eV off on average, or 13% of the gap (32% at worst), and mostly too high, where guessing mid-gap is 25% off. Any that it didn't find in the gap (6) count as at its edge. That passed our mark. It gave no value for 2 more. As it's run here, 20 levels of single acceptors were 0.53 eV from measured ones on average, or 122% of their mean depth, and mostly too deep. We count that as a miss. It gave no value for 4 more, which may be the harder ones. The tests of the method as it's run here weren't blind: the calculation, and our rules for which values count, were refined after results on those cases had been seen, though nothing was fitted to them. Localised holes have come out over 1 eV too deep, which for Li in MgO is over 150% of the measured depth."}, "values": {"host_band_gap_eV": 3.2, "stable_charges": [1, 0, -1], "further_charges_may_be_stable": true, "transition_levels": [{"charges": "+1/0", "above_valence_band_eV": 0.28, "below_conduction_band_eV": 2.92}, {"charges": "0/-1", "above_valence_band_eV": 0.85, "below_conduction_band_eV": 2.35}], "capture_of_a_carrier": {"charge_before": 0, "captures": "electron", "zero_phonon_line_eV": 2.35, "relaxation_energy_eV": 0.2, "mean_phonon_energy_meV": 24, "huang_rhys_factor": 8.5, "classical_barrier_to_nonradiative_capture_eV": 5.68, "emission_peak_if_radiative_eV": 2.15, "emission_width_at_300_K_eV": 0.25}}}}, "formation_energy_from_the_elements_in_mid_gap": {"about": "The guest comes from its element at 0 K, and any atom that it replaces returns to its own, so no compound limits their chemical potentials. The Fermi level is in the middle of HSE06's gap, and each method has its own lowest charge there. The elements have r²SCAN's structures and magnetic orders in each method, but for weak moments and moves worth under 0.05 eV, and any change that r²SCAN found in a larger supercell is added in each. Unless it's noted otherwise, the r²SCAN and rev-vdW-DF2 values are VASP's, shifted by our DFT code's difference from it on single points in r²SCAN. The HSE06 value comes from the same code and supercells as its levels, with no dispersion forces. The rev-vdW-DF2 value comes from single points in VASP on r²SCAN's structures and spins, at each charge within 0.5 eV of the lowest in r²SCAN. HSE06's and rev-vdW-DF2's formation energies haven't been checked against measurements.", "r²SCAN": {"program": "VASP, shifted towards our DFT code", "charge": -1, "energy_eV": 3.09}, "HSE06": {"program": "our DFT code", "charge": -1, "energy_eV": 2.92, "by_charge_with_fermi_level_at_valence_band_top_eV": {"+1": 3.46, "0": 3.53, "−1": 4.16}}, "rev-vdW-DF2": {"program": "VASP, shifted towards our DFT code", "charge": -1, "energy_eV": 2.98}, "agreement": {"on_the_sign": "they agree", "spread_eV": 0.17, "spread_as_percent_of_the_mean_size": 6}}, "explaining_quantities": {"about": "These are for the first supercell, and the charges that came out stable, except those whose energy is only an estimate. Each functional relaxes from the last one's structure, and stops once it's predicted to gain under 8 meV more (16 in r²SCAN, after its first step), so distances may be a few hundredths of an Å off its own minimum, or still the last one's. One k-point can split bonds that should be equal, by as much as 6% for a soft centre in a narrow gap, and so a splitting of that size doesn't show a real distortion. A guest's move off its site may be false too. Orbitals are Kohn–Sham ones at the supercell's one k-point, which misses the band edges, and count from that functional's own valence-band top with no correction for the cell's charge, so they aren't transition levels. The nearest atoms needn't all be bonded.", "host_band_edges_on_r²SCAN's_structure_with_the_mean_potentials_aligned": {"r²SCAN": {"valence_band_top_eV": 0.0, "conduction_band_bottom_eV": 1.95}, "HSE06": {"valence_band_top_eV": -0.34, "conduction_band_bottom_eV": 2.16}}, "host_static_permittivity_in_r²SCAN_principal_values": [9.2, 9.2, 9.2], "r²SCAN": {"moments_and_shares": "within VASP's atomic spheres", "nearest_atoms_of_the_replaced_atom_Å": {"Se": [2.52, 2.52, 2.52, 2.52]}, "by_charge": {"0": {"nearest_atoms_Å": {"Se": [2.56, 2.56, 2.57, 2.58]}, "guest_off_its_site_Å": 0.02, "largest_move_of_a_host_atom_Å": 0.09, "percent_of_the_trapped_carrier_on_the_guest": 31}, "-1": {"nearest_atoms_Å": {"Se": [2.59, 2.61]}, "guest_off_its_site_Å": 0.02, "largest_move_of_a_host_atom_Å": 0.08, "the_cell's_moment_μB": 0, "highest_filled_orbital": {"eV": 0.36, "percent_on_the_guest": 27}, "lowest_empty_orbital": {"eV": 2.81, "percent_on_the_guest": 0}}}}, "HSE06": {"moments_and_shares": "Hirshfeld's and Voronoi's, in our DFT code", "nearest_atoms_of_the_replaced_atom_Å": {"Se": [2.52, 2.52, 2.52, 2.52]}, "by_charge": {"+1": {"nearest_atoms_Å": {"Se": [2.52, 2.56, 2.56, 2.56]}, "guest_off_its_site_Å": 0.03, "largest_move_of_a_host_atom_Å": 0.06, "the_cell's_moment_μB": 2, "moment_on_the_guest_μB": 0.27, "highest_filled_orbital": {"eV": -0.1, "percent_on_the_guest": 2}, "lowest_empty_orbital": {"eV": 0.42, "percent_on_the_guest": 14}}, "0": {"nearest_atoms_Å": {"Se": [2.55, 2.55, 2.55, 2.56]}, "guest_off_its_site_Å": 0.02, "largest_move_of_a_host_atom_Å": 0.07, "the_cell's_moment_μB": 1, "moment_on_the_guest_μB": 0.18, "highest_filled_orbital": {"eV": 0.12, "percent_on_the_guest": 11}, "lowest_empty_orbital": {"eV": 0.57, "percent_on_the_guest": 18}}, "-1": {"nearest_atoms_Å": {"Se": [2.56, 2.58, 2.58, 2.58]}, "guest_off_its_site_Å": 0.02, "largest_move_of_a_host_atom_Å": 0.06, "the_cell's_moment_μB": 0, "highest_filled_orbital": {"eV": 0.3, "percent_on_the_guest": 16}, "lowest_empty_orbital": {"eV": 3.39, "percent_on_the_guest": 1}}}}, "DD-RSH-CAM": {"moments_and_shares": "Hirshfeld's and Voronoi's, in our DFT code", "nearest_atoms_of_the_replaced_atom_Å": {"Se": [2.51, 2.51, 2.51, 2.51]}, "by_charge": {"+1": {"nearest_atoms_Å": {"Se": [2.53, 2.58, 2.58, 2.58]}, "guest_off_its_site_Å": 0.04, "largest_move_of_a_host_atom_Å": 0.08, "the_cell's_moment_μB": 2, "moment_on_the_guest_μB": 0.25, "highest_filled_orbital": {"eV": -0.12, "percent_on_the_guest": 1}, "lowest_empty_orbital": {"eV": 0.85, "percent_on_the_guest": 13}}, "0": {"nearest_atoms_Å": {"Se": [2.56, 2.57, 2.58, 2.58]}, "guest_off_its_site_Å": 0.03, "largest_move_of_a_host_atom_Å": 0.11, "the_cell's_moment_μB": 1, "moment_on_the_guest_μB": 0.17, "highest_filled_orbital": {"eV": 0.12, "percent_on_the_guest": 10}, "lowest_empty_orbital": {"eV": 1.02, "percent_on_the_guest": 17}}, "-1": {"nearest_atoms_Å": {"Se": [2.57, 2.58, 2.58, 2.58]}, "guest_off_its_site_Å": 0.02, "largest_move_of_a_host_atom_Å": 0.08, "the_cell's_moment_μB": 0, "highest_filled_orbital": {"eV": 0.29, "percent_on_the_guest": 13}, "lowest_empty_orbital": {"eV": 4.1, "percent_on_the_guest": 1}}}}}, "structure": {"host": {"relaxed_in": "r²SCAN", "relaxed_by": "our DFT code", "cell": {"a": 11.404}, "sites": [["Mg", "4a", 0, 0, 0], ["Zn", "4b", 0.5, 0.5, 0.5], ["Zn", "24g", 0.0001, 0.25, 0.25], ["Se", "16e", 0.128, 0.128, 0.128], ["Se", "16e", 0.6251, 0.6251, 0.6251]], "starting_structure": "an ordered model of a disordered alloy, made by putting other elements into a structure from the Materials Project or the Crystallography Open Database and relaxing it with the learned potential PET-OMat"}, "defect_in_r²SCAN": {"supercell_vectors_Å": [[0.0, 11.404, 0.0], [-11.404, 0.0, 0.0], [0.0, 0.0, 11.404]], "the_16_nearest_atoms_from_the_guest_by_charge_Å": {"0": [["Se", 1.56, -1.46, -1.42], ["Se", 1.51, 1.48, 1.45], ["Se", -1.48, 1.55, -1.43], ["Se", -1.48, -1.48, 1.51], ["Zn", 0.02, -2.81, -2.78], ["Zn", -2.83, 0.03, -2.79], ["Zn", -0.04, 2.84, 2.85], ["Zn", -0.02, 2.88, -2.82], ["Zn", -2.85, -2.85, 0.06], ["Zn", 2.86, -0.04, 2.85], ["Zn", 2.89, 0.01, -2.83], ["Zn", -0.03, -2.86, 2.87], ["Zn", -2.86, -0.03, 2.87], ["Zn", 2.88, 2.88, -0.02], ["Zn", 2.89, -2.88, 0.03], ["Zn", -2.88, 2.89, 0.02]], "-1": [["Se", -1.49, -1.5, 1.49], ["Se", 1.51, 1.51, 1.49], ["Se", -1.49, 1.51, -1.51], ["Se", 1.51, -1.49, -1.51], ["Zn", -2.84, -0.03, 2.83], ["Zn", -0.02, -2.84, 2.83], ["Zn", -2.83, -2.84, 0.02], ["Zn", 0.03, 2.84, 2.83], ["Zn", 2.85, 0.03, 2.83], ["Zn", -2.83, 0.03, -2.86], ["Zn", -2.84, 2.85, -0.04], ["Zn", 2.85, -2.84, -0.04], ["Zn", 0.03, -2.84, -2.85], ["Zn", -0.02, 2.84, -2.85], ["Zn", 2.85, 2.85, 0.02], ["Zn", 2.85, -0.02, -2.85]]}}}, "notes": {"on all the methods": ["Charges from +3 to −3 were calculated, in a supercell of 64 atoms whose images lie 11.4 Å apart. There, at one mean-value k-point, away from Γ, VASP relaxed 34 defect structures with PBEsol, and then, with r²SCAN, the best at each charge that the defect held. A relaxation stops, often at its first step in the second functional, once it is predicted to gain under 4 meV more in the first or 8 meV in the second (16 after its first step), and that gain is counted. One that runs out of steps may have up to 50 meV left. The size correction (after Kumagai and Oba) uses a static permittivity of 9.2. Of the structures in PBEsol, 12 began from random distortions, at charges of +1, 0 and −1. Where PBEsol left other forms near the best there, the lowest few were relaxed in r²SCAN too. That stage found no clearly lower state that is counted.", "Only the nearest neighbours are listed, so longer bonds may be left out.", "Every value leaves out spin–orbit coupling, which in r²SCAN narrows the host's gap by 0.12 eV (6%).", "The host was relaxed with its symmetry kept. On a coarser k-mesh that both codes took, VASP's gap with the supercell's PAW files differs from our DFT code's in HSE06 by −0.019 eV (−0.7%), and in DD-RSH-CAM by −0.023 eV (−0.7%).", "DD-RSH-CAM's share of exact exchange comes from the electronic permittivity in r²SCAN, and wasn't made self-consistent. Fitted to the screening in the random-phase approximation on r²SCAN's bands, its inverse range is 1.22 Å⁻¹.", "The search can still miss a lower structure. In 91 settled defects of a random sample, twelve further random starting structures at each charge that they held lowered the least energy at some Fermi level by over 0.1 eV in 11, in r²SCAN's first supercell. The median of those falls was 0.4 eV (17% of the gap), and the largest 1.9 eV. Counting unstable charges too, 27 of 424 states fell by over 0.1 eV. This record's values include no such further random structures.", "To scale any error here, 0.1 eV is 4% of this crystal's gap in HSE06. The tests and other runs of ours that the methods' notes cite mostly used earlier builds of the programs."], "on r²SCAN": ["Aligned by the mean electrostatic potential, HSE06's valence-band top lies 0.34 eV below r²SCAN's, and its conduction-band bottom 0.20 eV above r²SCAN's, whose gap is 1.95 eV with the supercell's settings. Unless it is said below, a deep level stays put while those edges move, so its depth changes by that edge's shift.", "With r²SCAN, VASP also relaxed the states that are stable or nearly so in a larger supercell, of 128 atoms whose images lie 16.1 Å apart, and corrected them likewise. That changed their energies by −0.02 eV at 0 with the hole trapped and +0.05 eV at −1. The results include those changes, while the structures and the relaxation that follows a capture are the first cell's. Any other charge takes the change of the nearest one that was repeated without a trapped carrier. Counting from the valence-band top, the first cell alone gave (0/−1) at 0.83 eV.", "At the level (0/−1) the hole is localised on and around one Ag (one with 4 Se neighbours). Its energy is taken from the orbital that it empties, in the distorted cell with that orbital filled, since r²SCAN would spread it out, and moves with the valence-band top from r²SCAN to HSE06. It isn't known whether the defect can turn positive, since no starting structure put a second hole into the first one's distortion.", "At a charge of −1, it has 4 Se at 2.60 Å, where Mg had 4 Se at 2.53 Å. At a charge of 0 the defect has the localised hole. 31% of its orbital is on one Ag, with 34% in all on two Se nearby. The Ag's 4 bonds to Se, of 2.60 Å, shorten by between 0.01 and 0.04 Å.", "These energies put the crystal 8 meV per atom above its competing phases of other formulas, which is within the functional's error, so it is taken as level with them, which narrows the chemical potentials' range or fixes them.", "The following capture's numbers are only for information, and aren't settled, since the carrier is loosely trapped, and in an earlier test in GaN such a one's emission came out 0.8 eV too low, or 23% of its gap. At a charge of 0 the defect can capture an electron from the conduction-band bottom, which frees 1.60 eV. The atoms then move, by 2.5 amu^½ Å in mass-weighted distance, and give 0.19 eV to phonons, so the emission peaks at 1.41 eV. Of that relaxation, 0.08 eV is the correction for the cell's size, mostly for the ions' polarisation beyond it. The motion and its forces are only those within the cell. By the forces that set off that motion, the phonons' mean energy is 24 meV, and so the Huang–Rhys factor is 7.8. That makes the band 0.16 eV wide at half its height in the cold, and 0.24 eV at 300 K. The two states' parabolas cross 2.6 eV up, which is the classical barrier to capture without light. Any error in HSE06's gap passes into these energies.", "Where Ag has a partly filled d or f shell, its levels are less sure, since r²SCAN misplaces such a shell.", "These further numbers aren't settled. A state at a charge of +1 isn't counted, since this method can't put a further, loosely held hole on the same footing as the trapped first one. If it is counted, then by r²SCAN's own states, at +3, +2, +1, 0 and −1, without the trapped one, (+1/0) lies 0.04 eV above the valence-band top. A carrier in a wide orbital is counted from its band edge there, and moves with it from r²SCAN to HSE06. The energy of so spread a hole depends on the cell. At its one k-point, the perfect crystal's highest filled level lies 0.12 eV below the valence-band top.", "With the Fermi level less than 0.89 eV below the conduction-band bottom its energy is below zero, so it would form until it had pushed the Fermi level back.", "In GaN, two holes that spread as far over their neighbours as this one still came out about 0.2 eV too deep, or 6% of its gap, in the larger supercell. HSE06 often makes so wide a gap too narrow, by a few tenths of an eV or, in the widest, by over 2 eV, so levels may lie further from one edge or both than is given, and one just inside the true gap may be missed. The edges' error also passes into the formation energies of charged states, and of those with a shallow or localised carrier.", "The chemical potentials rest on energies at 0 K in r²SCAN, by our DFT code, of the elements, the host and any competing phases, each relaxed within its symmetry and searched for lower magnetic states in small cells. Those phases were picked from lists of known and predicted crystals by earlier calculations and learned potentials' estimates, so one may have been missed. Unmeasured cells that seem to be only the host with a little of the guest weren't counted.", "The potentials depend on a compound of which our lists have no measured structure. If it isn't really so stable, the defect would usually cost less."], "on HSE06": ["Our DFT code then relaxed the perfect cell and six of the defect's structures in HSE06, on the same lattice. The perfect cell's atoms hardly moved. The valence-band top and the gap of 2.50 eV are HSE06's by our DFT code for the crystal's own cell, whose atoms were relaxed likewise, but on a k-mesh and with its symmetry kept. That hardly changed the gap.", "At each structure's end our DFT code searched for a lower electronic state, with the net spin free. The atoms were held in that search, so it can miss a state that is lower only once they have moved. For the states that count it found none more than 0.03 eV lower.", "With r²SCAN, VASP also relaxed the states that are stable or nearly so in a larger supercell, of 128 atoms whose images lie 16.1 Å apart, and corrected them likewise. That changed their energies by −0.02 eV at 0 and +0.05 eV at −1. HSE06 wasn't run in that cell, and its energies at those charges are given the same changes. Any other charge takes the change of the nearest one that was repeated without a trapped carrier. Where its own hole is spread and not trapped, that state takes the change of the one without it.", "As the Fermi level rises through the gap, the defect's charge goes from +1 to 0, then −1. (+1/0) lies 0.07 eV above the valence-band top and 2.43 eV below the conduction-band bottom. (0/−1) lies 0.64 eV above the valence-band top and 1.86 eV below the conduction-band bottom.", "Counting from the valence-band top, the study from r²SCAN's energies, in the same gap, has (0/−1) at 0.90 eV. That study's energy at a charge of 0 isn't plain r²SCAN's, whose self-interaction tends to spread a carrier. The trapped hole's energy is taken from its orbital, as calculated in the same structure without that carrier.", "At a charge of −1, it has 4 Se at 2.58 Å, where Mg had 4 Se at 2.53 Å. At a charge of 0, with one unpaired electron and 46% of the atoms' spin on one Se and one Ag, it has 4 Se at 2.55 Å, where Mg had 4 Se at 2.53 Å. At a charge of +1, with two unpaired electrons and 57% of the atoms' spin on three Se and one Ag, it has 4 Se at 2.52 to 2.56 Å, where Mg had 4 Se at 2.53 Å.", "In HSE06 some of the charge is in a band at a charge of +2, so that state is left out.", "The defect's own relaxation in HSE06 gained 0.02 eV at +1, 0.02 eV at 0 and 0.02 eV at −1. With self-interaction taken out, the study in r²SCAN traps a hole 0.90 eV from the valence-band top, at a charge of 0. Methods can differ by half an eV or more on such a carrier, even on one structure.", "At a charge of 0 the defect can capture an electron from the conduction-band bottom, which frees 1.86 eV. The atoms then move, by 1.8 amu^½ Å in mass-weighted distance, and give 0.18 eV to phonons, so the emission peaks at 1.68 eV. Of that relaxation, 0.07 eV is the correction for the cell's size, mostly for the ions' polarisation beyond it. The motion and its forces are only those within the cell. By the forces that set off that motion, the phonons' mean energy is 25 meV, and so the Huang–Rhys factor is 7.0. That makes the band 0.16 eV wide at half its height in the cold, and 0.23 eV at 300 K. The two states' parabolas cross 4.0 eV up, which is the classical barrier to capture without light. Any error in HSE06's gap passes into these energies. Stiff modes rule the phonons' mean energy, so the Huang–Rhys factor is a lower bound. This isn't the light of a transition within Ag's own d or f shells, which wasn't calculated. This hybrid's light, as it's calculated here, wasn't checked against measurement.", "Where Ag has a partly filled d or f shell, its levels are less sure, since its starting structures and spins come from semilocal functionals, and a hybrid too can misplace such a shell.", "These further numbers aren't settled. A state at a charge of +3 isn't counted, since a carrier is held only weakly or loosely, and a distortion that wasn't calculated might trap it. If it is counted, then by HSE06's own states, at +3, +2, +1, 0 and −1, the uncounted state at a charge of +3 misses being stable by 0.86 eV. The energy of so spread a hole depends on the cell. At its one k-point, the perfect crystal's highest filled level lies 0.13 eV below the valence-band top, and the hole gains up to 0.09 eV by exchange with itself.", "No starting structure put a second hole into the first one's distortion, so a state with two may lie lower than any here, which would deepen its level or add one.", "The level (+1/0) lies so near the valence-band top that the charge +1 may not be stable. HSE06 often makes so wide a gap too narrow, by a few tenths of an eV or, in the widest, by over 2 eV, so levels may lie further from one edge or both than is given, and one just inside the true gap may be missed."], "on DD-RSH-CAM": ["Our DFT code then relaxed the perfect cell and seven of the defect's structures in DD-RSH-CAM, on the same lattice. The perfect cell's atoms moved by up to 0.01 Å, which gained 0.02 eV, and the defect's structures were given the same moves beforehand. The valence-band top and the gap of 3.20 eV are DD-RSH-CAM's by our DFT code for the crystal's own cell, whose atoms were relaxed likewise, but on a k-mesh and with its symmetry kept. That hardly changed the gap. DD-RSH-CAM's share of exact exchange falls from 100% at short range to 16% at long range, which is the inverse of the crystal's electronic permittivity, and is half way between at 0.4 Å.", "At each structure's end our DFT code searched for a lower electronic state, with the net spin free. The atoms were held in that search, so it can miss a state that is lower only once they have moved. At a charge of +3 it found a state 0.06 eV lower, with a net moment of 0.0 μB, which isn't counted, since a carrier is in a band or a wide orbital there, which gains too much by exchange with itself in so small a cell.", "With r²SCAN, VASP also relaxed the states that are stable or nearly so in a larger supercell, of 128 atoms whose images lie 16.1 Å apart, and corrected them likewise. That changed their energies by −0.02 eV at 0 and +0.05 eV at −1. DD-RSH-CAM wasn't run in that cell, and its energies at those charges are given the same changes. Any other charge takes the change of the nearest one that was repeated without a trapped carrier. Where its own hole is spread and not trapped, that state takes the change of the one without it.", "As the Fermi level rises through the gap, the defect's charge goes from +1 to 0, then −1. (+1/0) lies 0.28 eV above the valence-band top and 2.92 eV below the conduction-band bottom. (0/−1) lies 0.85 eV above the valence-band top and 2.35 eV below the conduction-band bottom.", "Counting from the valence-band top, the study from r²SCAN's energies, in HSE06's gap of 2.5 eV, has (0/−1) at 0.90 eV. That puts (0/−1) 1.60 eV below HSE06's conduction-band bottom. That study's energy at a charge of 0 isn't plain r²SCAN's, whose self-interaction tends to spread a carrier. The trapped hole's energy is taken from its orbital, as calculated in the same structure without that carrier.", "At a charge of −1, it has 4 Se at 2.58 Å, where Mg had 4 Se at 2.52 Å. At a charge of 0, with one unpaired electron and 63% of the atoms' spin on two Se and one Ag, it has 4 Se at 2.57 Å, where Mg had 4 Se at 2.52 Å. At a charge of +1, with two unpaired electrons and 63% of the atoms' spin on three Se and one Ag, it has 4 Se at 2.53 to 2.58 Å, where Mg had 4 Se at 2.52 Å.", "In DD-RSH-CAM some of the charge is in a band at a charge of +2, so that state is left out.", "The defect's own relaxation in DD-RSH-CAM gained 0.01 eV at +3, 0.03 eV at +1, 0.01 eV at 0 and 0.01 eV at −1. With self-interaction taken out, the study in r²SCAN traps a hole 0.90 eV from the valence-band top, at a charge of 0. Methods can differ by half an eV or more on such a carrier, even on one structure.", "At a charge of 0 the defect can capture an electron from the conduction-band bottom, which frees 2.35 eV. The atoms then move, by 2.4 amu^½ Å in mass-weighted distance, and give 0.20 eV to phonons, so the emission peaks at 2.15 eV. Of that relaxation, 0.08 eV is the correction for the cell's size, mostly for the ions' polarisation beyond it. The motion and its forces are only those within the cell. By the forces that set off that motion, the phonons' mean energy is 24 meV, and so the Huang–Rhys factor is 8.5. That makes the band 0.16 eV wide at half its height in the cold, and 0.25 eV at 300 K. The two states' parabolas cross 5.7 eV up, which is the classical barrier to capture without light. Any error in DD-RSH-CAM's gap passes into these energies. Stiff modes rule the phonons' mean energy, so the Huang–Rhys factor is a lower bound. This isn't the light of a transition within Ag's own d or f shells, which wasn't calculated. This hybrid's light, as it's calculated here, wasn't checked against measurement.", "Where Ag has a partly filled d or f shell, its levels are less sure, since its starting structures and spins come from semilocal functionals, and a hybrid too can misplace such a shell.", "These further numbers aren't settled. A state at a charge of +2 isn't counted, since a carrier is held only weakly or loosely, and a distortion that wasn't calculated might trap it. If it is counted, then by DD-RSH-CAM's own states, at +3, +2, +1, 0 and −1, the uncounted state at a charge of +2 misses being stable by 0.27 eV. The energy of so spread a hole depends on the cell. At its one k-point, the perfect crystal's highest filled level lies 0.13 eV below the valence-band top, and the hole gains up to 0.26 eV by exchange with itself.", "No starting structure put a second hole into the first one's distortion, so a state with two may lie lower than any here, which would deepen its level or add one.", "The search can miss holes that are trapped on separate anions, and the hybrid was given a further start for them only where its notes say so, on one choice of atoms. So a state with several holes may lie lower than any here, by some tenths of an eV or more, which would move or add levels on the valence band's side."]}, "run_times": ["HSE06 single point, with a search for lower states, in our DFT code, 2 runs (64 atoms): 107 to 278 s each on 8 vCPUs (AMD EPYC).", "HSE06 relaxation, with a search for lower states, in our DFT code, 7 runs (64 atoms): 144 to 2,116 s each on 8 vCPUs (AMD EPYC, Intel Xeon).", "HSE06 band edges of the host in our DFT code, 2 runs (16 atoms): 53 to 92 s each on 16 vCPUs (Intel Xeon).", "HSE06 relaxation of the host's own cell in our DFT code (16 atoms): 105 s on 8 vCPUs (Intel Xeon).", "DD-RSH-CAM single point, with a search for lower states, in our DFT code, 2 runs (64 atoms): 314 to 599 s each on 8 vCPUs (Intel Xeon).", "DD-RSH-CAM relaxation, with a search for lower states, in our DFT code, 8 runs (64 atoms): 382 to 3,306 s each on 8 vCPUs (AMD EPYC, Intel Xeon).", "DD-RSH-CAM band edges of the host in our DFT code, 2 runs (16 atoms): 64 to 142 s each on 16 vCPUs (AMD EPYC, Intel Xeon).", "DD-RSH-CAM relaxation of the host's own cell in our DFT code (16 atoms): 224 s on 8 vCPUs (Intel Xeon).", "HSE06 single point of a reference in our DFT code, 2 runs (1 to 2 atoms): 9 to 37 s each on 8 vCPUs (AMD EPYC, Intel Xeon).", "r²SCAN single point, with a search for lower states, in our DFT code, 3 runs (64 atoms): 57 to 96 s each on 8 vCPUs (AMD EPYC, Intel Xeon).", "r²SCAN single point of a reference in our DFT code, 2 runs (1 to 2 atoms): 3 to 4 s each on 8 vCPUs (AMD EPYC)."]}